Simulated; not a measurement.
{"formula": "Mg3Bi2", "space_group": "P-3m1", "property": "the thermal expansion, the Grüneisen parameter, and the volume and bulk modulus when warm", "method": {"name": "quasi-harmonic phonons, starting from the crystal as relaxed in r²SCAN+rVV10", "program": "The DFT code; the learned potential PET-OMAD; the learned potential PET-MAD; the learned potential PET-OMat", "settings": {"functional": "PBEsol", "axes": false}, "run_in": "PBEsol", "in_general": "Phonons at a few wavevectors are calculated with the crystal pulled and pushed, after relaxing it in the chosen functional. Grüneisen's relation gives the expansion, at the volume of 0 K. Further anharmonicity and magnetic disorder are left out. For 50 simple crystals at 300 K, PBEsol and r²SCAN were typically 5–10% off measurement, and one time in ten a quarter off (Adachi, 2009; Corruccini and Gniewek, 1961; others). The DFT code gives the forces and stresses. Our own scripts take the compliance and the phonons by finite differences, and sum over the modes. Learned potentials, on structures that they relaxed, usually guide the choice of wavevectors and swelling.", "caveats": ["Here the full approximation takes each frequency as a straight line in the strain. In our test on seven cubic crystals, a fifth to a third of its rise over the first-order value came from that simplification."]}, "structure": {"cell": {"a": 4.647, "c": 7.373}, "sites": [["Mg", "1a", 0, 0, 0], ["Mg", "2d", "1/3", "2/3", 0.3711], ["Bi", "2d", "1/3", "2/3", 0.7773]], "relaxed_in": "r²SCAN+rVV10", "starting_structure": "a calculated one from the Materials Project"}, "values": {"mean_linear_thermal_expansion_at_300_K_by_PBEsol_in_10⁻⁶/K": null, "mean_linear_thermal_expansion_from_300_to_1000_K_by_PBEsol_in_10⁻⁶/K": null, "mean_Grüneisen_parameter_at_300_K_by_PBEsol": null, "thermal_pressure_coefficient_at_300_K_by_PBEsol_in_MPa/K": null, "Reuss_bulk_modulus_at_300_K_by_PBEsol_in_GPa": null, "heat_capacity_at_constant_pressure_at_300_K_by_PBEsol_in_J/(K·mol_of_atoms)": null, "volume_at_300_K_with_vibrations_by_PBEsol_in_Å³_per_atom": null, "mean_linear_thermal_expansion_at_300_K_in_the_full_quasi-harmonic_approximation_by_PBEsol_in_10⁻⁶/K": null, "share_of_the_positive_part_of_the_expansion_at_300_K_that_modes_with_a_negative_Grüneisen_parameter_cancel_by_PBEsol_in_%": null}, "notes_on_the_results": {"notes": ["Thermal expansion, quasi-harmonic to first order, in the DFT code with PBEsol, after relaxing the crystal again in that method, to 27.60 Å³ per atom. There it has lost its gap, so these are the phonons of another electronic state. The expansion isn't settled, since its modes vary too much over the zone: a set of wavevectors and a finer one give mean linear coefficients of 19.4 and 15.4 × 10⁻⁶/K. Also, some modes change so steeply with strain that the approximation fails by 300 K, as it does near a soft mode or in a very anharmonic crystal. The mode most at fault lies at 6 cm⁻¹, with 86% of its kinetic energy on Bi, and has a Grüneisen parameter of −27.0. Taken at face value it gives a mean linear coefficient of 15.4 × 10⁻⁶/K. The numbers that follow may be far off, and aren't counted as results. The phonons are frozen waves at 5 special wavevectors, in supercells of up to 20 atoms, with the crystal pulled and pushed by up to 0.8%. As a check, a set that samples the zone more coarsely (2 special wavevectors, in supercells of up to 20 atoms) gives a mean coefficient of 19.4 × 10⁻⁶/K and a mean Grüneisen parameter of 1.57. Both sets were chosen by the learned potentials PET-OMAD and PET-MAD, which give 16.4 and 21.5 × 10⁻⁶/K for the mean coefficient, on structures that the potentials relaxed and DFT didn't.", "At 300 K the mean linear coefficient is 15.4 × 10⁻⁶/K. The mean coefficient is 14.4 at 200 K, 15.8 at 400 K, 16.0 at 500 K, 16.2 at 700 K and 16.4 at 1000 K, and averages 16.1 from 300 to 1000 K. By 1300 K its mean length has changed by over 1.7%, beyond which this first-order theory isn't trusted. At face value, and if the crystal stays solid, it gives 16.6 at 1300 K. The modes and the stiffness are kept as at 0 K, so a real crystal's coefficient usually rises further when hot. At 100 K these wavevectors give 10.4, which may be far off, since they stand poorly for the lowest modes.", "At 300 K the coefficient is the mean Grüneisen parameter, 1.25, times the heat capacity, 1.44 J/(K cm³), over three times the bulk modulus, 38.8 GPa by Reuss's bound, all at the volume that zero-point motion gives at 0 K. The first two multiply to the thermal pressure coefficient, by which the pressure rises at fixed volume: 1.79 MPa/K. The full quasi-harmonic approximation, which lets the crystal soften as it swells, gives 19.6 × 10⁻⁶/K, which is no surer. Here the full approximation takes each frequency as a straight line in the strain. In our test on seven cubic crystals, a fifth to a third of its rise over the first-order value came from that simplification.", "The lowest third of the modes, at 46 cm⁻¹ on average and with 89% of their kinetic energy on Bi, have a Grüneisen parameter of −0.04, and add −0.2 × 10⁻⁶/K to the mean coefficient. For the middle third (130 cm⁻¹, 75% on Mg) those are 2.40 and 9.9, and for the highest (209 cm⁻¹, 94% on Mg) 1.42 and 5.6. In the coarser set of wavevectors the parameters differ from these by up to 0.92, and the frequencies by up to 4%. The electrons add 0.1 × 10⁻⁶/K to the mean coefficient.", "Modes with a negative Grüneisen parameter, which stiffen as the crystal swells, take 4.6 × 10⁻⁶/K from the mean coefficient, which is 23% of what the rest adds. In the coarser set that share is 2%. They lie at 8 cm⁻¹ on average, with 86% of their kinetic energy on Bi.", "Zero-point motion changes the static crystal's volume by +0.60%, and warming to 300 K by a further +0.94%, which makes 28.03 Å³ per atom. That takes the bulk modulus from the static crystal's 39.6 GPa to 37.5. The heat capacity at 300 K is 24.0 J/(K·mol of atoms) at constant volume, and 24.4 at constant pressure. Of each, 0.1 is the electrons'.", "The calculated modes' frequencies follow, in cm⁻¹ at the volume of 0 K, with each one's Grüneisen parameter under an even pressure in brackets. At q = (0, 0, 1/4), which stands for 6.2% of the zone: 2 × 17 (3.50), 36 (1.66), 2 × 47 (1.82), 78 (1.35), 2 × 137 (3.36), 166 (1.83), 2 × 189 (1.29), 203 (1.57), 2 × 213 (1.39), 223 (1.21). At q = (1/4, 0, 1/4), which stands for 18.8% of the zone: 21 (−0.98), 31 (0.44), 47 (0.66), 57 (1.30), 66 (1.41), 79 (1.45), 123 (2.95), 130 (3.56), 147 (3.02), 176 (1.54), 182 (1.35), 184 (1.44), 212 (1.51), 218 (1.38), 241 (1.24). At q = (0, 1/4, 1/4), which stands for 18.8% of the zone: 26 (3.46), 34 (1.62), 43 (0.63), 56 (1.30), 67 (1.04), 69 (1.13), 123 (3.01), 139 (3.20), 150 (2.38), 177 (1.63), 183 (1.41), 188 (1.57), 213 (1.46), 223 (1.33), 242 (1.24). At q = (1/2, 0, 1/4), which stands for 18.8% of the zone: 6 (−27), 41 (0.83), 44 (0.53), 49 (1.17), 66 (1.12), 78 (1.25), 117 (3.01), 135 (3.32), 148 (2.73), 171 (1.67), 180 (1.59), 182 (1.48), 214 (1.52), 227 (1.40), 257 (1.15). At q = (1/4, 1/4, 1/4), which stands for 37.5% of the zone: 37 (−0.34), 41 (1.28), 49 (1.06), 60 (0.60), 66 (1.15), 76 (1.22), 112 (3.27), 138 (3.18), 146 (2.84), 169 (1.57), 172 (1.73), 182 (1.47), 216 (1.51), 228 (1.40), 239 (1.27). Here q is in the reciprocal axes of the conventional cell.", "In DFT the crystal is stable at the wavevectors that were calculated, near the volume that zero-point motion gives it. The electrons are smeared by 0.25 eV, which can hide an instability that comes from states near the Fermi level. The crystal is stable throughout the zone in the learned potentials PET-OMAD and PET-MAD, on structures that the potentials relaxed and DFT didn't. But in the learned potential PET-OMat, which relaxes the structure in place of DFT, the crystal has an imaginary mode of 12i cm⁻¹ at rest or under a slight strain. None of the distortions that DFT tried, frozen in with nothing relaxed, lowers its energy noticeably. If it has a very soft mode after all, DFT's wavevectors miss what that adds. Left out are defects, melting and other changes of phase, and any anharmonicity beyond the modes' shift with strain."]}, "run_times": {"this_calculation": ["PBEsol single point, 17 runs: from 3 s (5 atoms, 75 k-points) to 9 s (5 atoms, 756 k-points) on 4 vCPUs (AMD EPYC), summing to 2.0 min.", "PBEsol single point, 75 runs: from 6 s (20 atoms, 225 k-points) to 75 s (20 atoms, 48 k-points) on 16 vCPUs, summing to 27 min.", "PBEsol relaxation (5 atoms, 320 k-points, 4 steps): 5 s on 4 vCPUs (AMD EPYC).", "The learned potential PET-OMAD, relaxation, and quasi-harmonic phonons in supercells (5-atom unit cell): 27 s on 4 vCPUs (AMD EPYC).", "The learned potential PET-MAD, relaxation, and quasi-harmonic phonons in supercells (5-atom unit cell): 32 s on 4 vCPUs (AMD EPYC).", "The learned potential PET-OMat, relaxation, and quasi-harmonic phonons in supercells (5-atom unit cell): 29 s on 4 vCPUs (AMD EPYC).", "The learned potential PET-MAD, search for soft phonons and shears in small supercells, with nothing relaxed (5-atom unit cell, 19 irreducible q-points): 42 s on 4 vCPUs (AMD EPYC).", "The learned potential PET-OMat, search for soft phonons and shears in small supercells, with nothing relaxed (5-atom unit cell, 19 irreducible q-points): 32 s on 4 vCPUs (AMD EPYC).", "Together these used 7.4 vCPU-hours."]}}